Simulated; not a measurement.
{"formula": "CaCoSi", "space_group": "P4/nmm", "property": "phonon-limited electrical resistivity", "method": {"name": "Harmonic phonons and their coupling to the electrons by linear response in r²SCAN, without spin–orbit coupling, and then the Boltzmann equation, whose result our own script scales to the converged plasma energy", "program": "dft", "known_error": "In our tests it gave 0.35 to 1.6 times the measured resistivities of 37 compounds, and typically 0.85 times."}, "notes": ["The mesh of phonons stands for a supercell 12 Å wide. The electrons' smearing of 0.4 eV, with which the phonons were calculated, can hide a weak charge-density wave. For the sums over the Fermi surface, the phonons and their coupling were interpolated onto a much denser mesh.", "The resistivity that is given without an axis is the inverse of the conductivity's mean over directions, the mean free path is a mean too, and the plasma energy a root mean square.", "In our tests on 20 superconductors, λ in r²SCAN was typically 1.5 times the value inferred from experiment.", "The remaining notes are on the crystal's structure and ground state.", "r²SCAN puts the magnetic metals Cr, Fe and Co too low in energy beside many of their compounds, so one that has been made can seem unstable, most of all where that element is among its competing phases."], "caution": "Some of these results are doubtful; see the notes after them.", "values": {"resistivity_300K_microohm_cm": 21, "resistivity_by_axis_300K_microohm_cm": {"a": 22, "c": 18}, "resistivity_rise_300K_percent_per_K": 0.38, "resistivity_77K_microohm_cm": 3.0, "resistivity_of_8nm_wire_along_best_of_three_axes_300K_microohm_cm": 32, "current_weighted_mean_free_path_300K_nm": 8.8, "drude_lifetime_300K_fs": 16, "electronic_thermal_conductivity_by_wiedemann_franz_300K_W_per_m_K": 36, "plasma_energy_eV": 3.8, "plasma_energy_by_axis_eV": {"a": 3.6, "c": 4.3}, "root_mean_square_fermi_speed_1e6_m_per_s": 0.49, "states_of_both_spins_at_fermi_level_per_eV_per_atom": 0.44, "electron_phonon_coupling_lambda": 0.27, "transport_electron_phonon_coupling": 0.28, "phonon_energy_below_which_half_of_the_transport_coupling_lies_meV": 20, "phonon_energy_below_which_half_of_the_resistivity_at_77K_lies_meV": 12}, "structure": {"origin_choice": 2, "cell": {"a": 3.861, "c": 7.549}, "sites": [["Ca", "2c", 0.25, 0.25, 0.3159], ["Co", "2a", 0.75, 0.25, 0], ["Si", "2c", 0.25, 0.25, 0.845]], "relaxed_in": "r²SCAN+rVV10", "starting_structure": "a calculated one from the Materials Project"}, "ground_state": {"method": "r²SCAN+rVV10", "program": "dft", "energy_above_hull_meV_per_atom": 19, "magnetic_order": "none"}, "notes_on_the_results": {"notes": ["The values aren't for the structure given, but for the one to which it relaxes again in r²SCAN without dispersion forces, where its volume is 2.0% larger.", "The density of states is averaged over much less than 0.1 eV, and a mean over that range differs from it.", "In μΩ cm, the resistivity is 1207 times the transport coupling, λ_tr, over the square of the plasma energy in eV, times 0.93 for how fully 300 K excites the phonons, and times 0.94 for the rest: the current favours the states that scatter least, and the bands change within kT of the Fermi level. The rise with temperature and the value at 77 K are by Ziman's formula, which at 77 K lay 10 to 80% above the full Boltzmann equation in our tests.", "The wire is a square one along c, the best of three directions at right angles, whose walls scatter every electron diffusely. Wires in other directions may differ: in our two tests on cubic metals, they gave up to 7% more in NiAl, and about twice as much in ReO₃.", "The mean free path isn't scaled to the converged plasma energy, and its convergence with the mesh for the Fermi surface wasn't checked. With an eighth of the points on the mesh for the Fermi surface, the resistivity comes out within 1%, and the wire's differs by 1%. The full mesh's density of states is within 3% of the converged one. The phonons' own mesh wasn't refined. At q = (0.5, 0, 0), q = (0.5, 0, 0.5), q = (0.5, 0.5, 0) and q = (0.5, 0.5, 0.5) in the reciprocal axes of the cell that is given, where a distortion would double the primitive cell, the phonons are merely interpolated, so an instability there could be missed."]}, "run_times": {"this_property": ["r²SCAN single point (6 atoms, 72 k-points): 5 s on 4 vCPUs (AMD EPYC).", "r²SCAN relaxation (6 atoms, 384 k-points, 7 steps): 17 s on 4 vCPUs (AMD EPYC).", "r²SCAN relaxation (6 atoms, 810 k-points, 6 steps): 9 s on 16 vCPUs (AMD EPYC).", "r²SCAN DFPT electron–phonon coupling with its ground state, Boltzmann resistivity and Eliashberg equations (6 atoms, 486 k-points, 18-point q-mesh, 9,216-point fine k- and q-mesh): 11 min on 60 vCPUs (Intel Xeon).", "Together these used 11 vCPU-hours."]}}